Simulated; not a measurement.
{"formula": "La3In3AlGe2", "space_group": "P-62m", "property": "plasma frequency and Fermi velocity", "method": {"name": "r²SCAN", "program": "The DFT code and BoltzTraP2 26.3.1", "known_error": "In our tests on 28 metals, its plasma frequencies missed the measured ones by 13% in the median and were mostly too high, most of all in the magnets Fe and FeSn, at 1.7 and 2.6 times the measured."}, "notes": ["BoltzTraP2 interpolated the bands from 495 irreducible k-points. The sums over the Fermi surface are at 300 K, without spin–orbit coupling. The plasma frequency is Drude's, unscreened. All electrons are taken to have one mean free path λ, which isn't calculated. Correlations that make electrons heavier are left out."], "values": {"plasma_frequency_eV": 1.96, "rms_fermi_velocity_1e5_m_per_s": 3.15, "resistivity_times_mean_free_path_1e-16_ohm_m2": 44.1, "lowest_plasma_frequency_eV": 1.84, "highest_plasma_frequency_eV": 2.2, "resistivity_times_mean_free_path_along_best_axis_1e-16_ohm_m2": 35.4, "resistivity_times_mean_free_path_along_worst_axis_1e-16_ohm_m2": 50.3}, "structure": {"cell": {"a": 7.715, "c": 4.449}, "sites": [["La", "3f", 0.4018, 0, 0], ["In", "3g", 0.753, 0, 0.5], ["Al", "1a", 0, 0, 0], ["Ge", "2d", "1/3", "2/3", 0.5]], "relaxed_in": "r²SCAN", "starting_structure": "a calculated one from the Alexandria database"}, "ground_state": {"method": "r²SCAN", "program": "dft", "energy_above_hull_meV_per_atom": 75, "magnetic_order": "none"}, "notes_on_the_results": {"notes": ["The plasma frequency is 1.84 eV in the ab plane and 2.20 along c, with a root mean square of 1.96. On their own k-mesh, these sums have 0.38 states per eV and atom at the Fermi level.", "The resistivity times λ is 50.3 × 10⁻¹⁶ Ω m² in the ab plane and 35.4 along c, with a harmonic mean of 44.1."]}, "run_times": {"this_property": ["r²SCAN single point with band energies (9 atoms, 225 k-points, bands at 42 k-points): 13 s on 4 vCPUs (AMD EPYC).", "r²SCAN single point with band energies, 6 runs (9 atoms, 225 k-points): from 13 s (bands at 209 k-points) to 28 s (bands at 495 k-points) on 16 vCPUs (Intel Xeon), summing to 2.1 min.", "BoltzTraP2, band interpolation and Boltzmann transport, 4 runs (9 atoms, 6 bands): from 2 s (42 irreducible k-points) to 6 s (495 irreducible k-points) on 4 vCPUs (Intel Xeon), summing to 14 s.", "Together these used 35 vCPU-minutes."]}}